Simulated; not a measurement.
{"formula": "Pd2HfAl", "space_group": "Fm-3m", "property": "relaxed structure and ground state", "method": {"name": "revPBE", "program": "dft", "in_general": "The crystal is relaxed with density functional theory in a plane-wave PAW code, using revPBE, a GGA functional, with spin. DFT starts from a learned potential's guess (PET-MAD or PET-OMat) where that lies near the starting structure, and from the starting structure too where the guess goes far. A few collinear magnetic orders are tried wherever a moment survives, and the relaxation keeps the starting symmetry unless such an order lowers it. All this is at 0 K, for perfectly ordered crystals, without zero-point energy, spin–orbit coupling, a Hubbard U or long-range dispersion forces."}, "values": {"volume_Å3_per_atom": 16.9, "density_g_per_cm3": 10.28, "formation_energy_eV_per_atom": -0.797, "band_gap_eV": 0.0, "magnetic_order": "none"}, "structure": {"cell": {"a": 6.466}, "sites": [["Pd", "8c", 0.25, 0.25, 0.25], ["Hf", "4a", 0, 0, 0], ["Al", "4b", 0.5, 0.5, 0.5]], "relaxed_in": "revPBE", "starting_structure": "a calculated one from the Materials Project", "before_relaxation": {"space_group": "Fm-3m", "cell": {"a": 6.379}, "sites": [["Pd", "8c", 0.25, 0.25, 0.25], ["Hf", "4a", 0, 0, 0], ["Al", "4b", 0.5, 0.5, 0.5]]}}, "notes_on_the_results": {"notes": ["Relaxed Pd₂HfAl: space group Fm-3m, 4 atoms in the primitive cell, 16.90 Å³ per atom, 10.28 g/cm³", "Neighbours: Pd has 4 Hf at 2.80 Å, 4 Al at 2.80 Å and 6 Pd at 3.23 Å. Hf has 8 Pd at 2.80 Å and 6 Al at 3.23 Å. Al has 8 Pd at 2.80 Å and 6 Hf at 3.23 Å.", "Formation energy: −0.797 eV per atom, from fcc Pd (space group Fm-3m, ferromagnetic in revPBE, unlike the real metal), hcp Hf (space group P6_3/mmc) and fcc Al (space group Fm-3m).", "Magnetism: no moments. No lower state came from starting with parallel or opposed spins.", "Band gap (revPBE): none, so it is a metal. The density of states at the Fermi level, averaged over about 0.1 eV, is 0.60 per eV per atom."]}, "run_times": {"this_calculation": ["revPBE single point, 7 runs: from 5 s (4 atoms, 5×5×5 k-mesh, spin-polarised) to 10 s (8 atoms, 256 k-points, spin-polarised, light settings) on 4 vCPUs (Intel Xeon), summing to 45 s.", "revPBE relaxation, 2 runs (4 atoms): 6 s (8×8×8 k-mesh, 5 steps) and 11 s (15×15×15 k-mesh, 4 steps) on 4 vCPUs (Intel Xeon).", "revPBE single point with band energies (4 atoms, 9×9×9 k-mesh, bands at 108 k-points): 6 s on 4 vCPUs (Intel Xeon).", "Together these used 4.5 vCPU-minutes."]}}